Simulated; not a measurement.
{"series": "Core levels after adsorption of MoF6 on monoclinic HfO₂(-111)", "what_changes": "how the surface is ended", "about": "These values are gathered from the members' own records, and the series may have further members that aren't given here. A pair of members is compared in the methods that have both. The methods disagree on it if two put it in opposite orders, each by more than any stated margin, and it's otherwise too close to tell if one is within that margin. Signs are counted likewise. A percentage is null where the mean size is within the margin. Agreement between methods doesn't show that they're right.", "quantities": [{"quantity": "F 1s binding energy from the clean face's vacuum level, in eV", "methods_and_checks": ["Plane-wave PAW DFT in VASP 6.6.1, as the difference of total energies with and without a core hole, corrected on a surface for the hole's periodic images. Each functional takes the same structure, which r²SCAN+rVV10 in our DFT code relaxed, mostly from a learned potential's proposal. Each element's binding energies are tied to one measured line, so the functionals' agreement on their size shows little, and it's their changes between members that test them. The runs have a frozen core, and on our test molecules r²SCAN's 2p shifts of Al, Si, P and S were on average 6 to 7% larger than all-electron PySCF's, by up to 0.6 eV, and some metals' were off by as large a share or more. A small shift whose initial- and final-state parts nearly cancel can be off by a larger one. A member with unlike atoms of an element gives the sort that its note names. Unless the quantity names an element, that atom can be of another element from one member to the next, as the one that binds comes first. Outside metals each face has its own zero, its vacuum level, so a change of binding energy between faces includes that of their potentials, and spectra wouldn't show it as it stands. Members can differ in their site and coverage, and their own records have the known errors."], "members": [{"member": "bare monoclinic HfO₂(-111)", "note": "1s of F in MoF6, bonded to Mo, and to Hf of the surface; its sort is unchecked against measurements", "r²SCAN": 690.83, "HSE06": 690.89, "PBEsol": 690.79}, {"member": "fluorinated monoclinic HfO₂(-111), with 18.3 F per nm²", "note": "1s of F in MoF6, bonded to Mo, and to Hf of the surface; its sort is unchecked against measurements", "r²SCAN": 693.17, "HSE06": 693.24, "PBEsol": 693.02}, {"member": "hydroxylated monoclinic HfO₂(-111), with 2.3 terminal OH and 2.3 bridging OH per nm²", "note": "1s of F in MoF6, bonded to Mo, and to Hf of the surface; its own record has a doubt; its sort is unchecked against measurements", "r²SCAN": 690.0, "HSE06": 690.01, "PBEsol": 689.99}, {"member": "hydroxylated monoclinic HfO₂(-111), with 2.3 terminal OH, 2.3 bridging OH and 2.3 H₂O per nm²", "note": "1s of F in MoF6, bonded to Mo, and to Hf of the surface; the mean of 2 at 689.58 and 1 at 690.06 in r²SCAN; its sort is unchecked against measurements", "r²SCAN": 689.74, "HSE06": 689.75, "PBEsol": 689.7}], "agreement": {"margin": 0.1, "all methods": {"on_each_member's_sign": {"agree": 4, "disagree": 0}, "on_each_pair's_order": {"agree": 6, "disagree": 0}}, "HSE06 against r²SCAN": {"on_each_member's_sign": {"agree": 4, "disagree": 0}, "on_each_pair's_order": {"agree": 6, "disagree": 0}, "mean_difference": 0.0375, "mean_absolute_difference_as_percent_of_the_mean_size": 0.0, "mean_absolute_difference_in_changes_between_members_as_percent_of_their_mean_size": 2.1}, "PBEsol against r²SCAN": {"on_each_member's_sign": {"agree": 4, "disagree": 0}, "on_each_pair's_order": {"agree": 6, "disagree": 0}, "mean_difference": -0.06, "mean_absolute_difference_as_percent_of_the_mean_size": 0.0, "mean_absolute_difference_in_changes_between_members_as_percent_of_their_mean_size": 3.8}}}, {"quantity": "shift from free MoF6's F bonded to Mo, in eV", "methods_and_checks": ["Plane-wave PAW DFT in VASP 6.6.1, as the difference of total energies with and without a core hole, corrected on a surface for the hole's periodic images. Each functional takes the same structure, which r²SCAN+rVV10 in our DFT code relaxed, mostly from a learned potential's proposal. Each element's binding energies are tied to one measured line, so the functionals' agreement on their size shows little, and it's their changes between members that test them. The runs have a frozen core, and on our test molecules r²SCAN's 2p shifts of Al, Si, P and S were on average 6 to 7% larger than all-electron PySCF's, by up to 0.6 eV, and some metals' were off by as large a share or more. A small shift whose initial- and final-state parts nearly cancel can be off by a larger one. A member with unlike atoms of an element gives the sort that its note names. Unless the quantity names an element, that atom can be of another element from one member to the next, as the one that binds comes first. Outside metals each face has its own zero, its vacuum level, so a change of binding energy between faces includes that of their potentials, and spectra wouldn't show it as it stands. Members can differ in their site and coverage, and their own records have the known errors."], "members": [{"member": "bare monoclinic HfO₂(-111)", "note": "1s of F in MoF6, bonded to Mo, and to Hf of the surface; counted from free MoF6's F bonded to Mo; its sort is unchecked against measurements", "r²SCAN": -2.31, "HSE06": -2.32, "PBEsol": -2.3}, {"member": "fluorinated monoclinic HfO₂(-111), with 18.3 F per nm²", "note": "1s of F in MoF6, bonded to Mo, and to Hf of the surface; counted from free MoF6's F bonded to Mo; its sort is unchecked against measurements", "r²SCAN": 0.03, "HSE06": 0.04, "PBEsol": -0.07}, {"member": "hydroxylated monoclinic HfO₂(-111), with 2.3 terminal OH and 2.3 bridging OH per nm²", "note": "1s of F in MoF6, bonded to Mo, and to Hf of the surface; counted from free MoF6's F bonded to Mo; its own record has a doubt; its sort is unchecked against measurements", "r²SCAN": -3.15, "HSE06": -3.2, "PBEsol": -3.11}, {"member": "hydroxylated monoclinic HfO₂(-111), with 2.3 terminal OH, 2.3 bridging OH and 2.3 H₂O per nm²", "note": "1s of F in MoF6, bonded to Mo, and to Hf of the surface; the mean of 2 at -3.56 and 1 at -3.08 in r²SCAN; counted from free MoF6's F bonded to Mo; its sort is unchecked against measurements", "r²SCAN": -3.4, "HSE06": -3.46, "PBEsol": -3.39}], "agreement": {"margin": 0.1, "all methods": {"on_each_member's_sign": {"agree": 3, "disagree": 0, "too_close_to_tell": 1}, "on_each_pair's_order": {"agree": 6, "disagree": 0}}, "HSE06 against r²SCAN": {"on_each_member's_sign": {"agree": 3, "disagree": 0, "too_close_to_tell": 1}, "on_each_pair's_order": {"agree": 6, "disagree": 0}, "mean_difference": -0.0275, "mean_absolute_difference_as_percent_of_the_mean_size": 1.5, "mean_absolute_difference_in_changes_between_members_as_percent_of_their_mean_size": 2.2}, "PBEsol against r²SCAN": {"on_each_member's_sign": {"agree": 3, "disagree": 0, "too_close_to_tell": 1}, "on_each_pair's_order": {"agree": 6, "disagree": 0}, "mean_difference": -0.01, "mean_absolute_difference_as_percent_of_the_mean_size": 1.8, "mean_absolute_difference_in_changes_between_members_as_percent_of_their_mean_size": 3.8}}}, {"quantity": "shift from the substrate's own line, of a surface atom that the species has changed, in eV", "methods_and_checks": ["Plane-wave PAW DFT in VASP 6.6.1, as the difference of total energies with and without a core hole, corrected on a surface for the hole's periodic images. Each functional takes the same structure, which r²SCAN+rVV10 in our DFT code relaxed, mostly from a learned potential's proposal. Each element's binding energies are tied to one measured line, so the functionals' agreement on their size shows little, and it's their changes between members that test them. The runs have a frozen core, and on our test molecules r²SCAN's 2p shifts of Al, Si, P and S were on average 6 to 7% larger than all-electron PySCF's, by up to 0.6 eV, and some metals' were off by as large a share or more. A small shift whose initial- and final-state parts nearly cancel can be off by a larger one. A member with unlike atoms of an element gives the sort that its note names. Unless the quantity names an element, that atom can be of another element from one member to the next, as the one that binds comes first. Outside metals each face has its own zero, its vacuum level, so a change of binding energy between faces includes that of their potentials, and spectra wouldn't show it as it stands. Members can differ in their site and coverage, and their own records have the known errors."], "members": [{"member": "bare monoclinic HfO₂(-111)", "note": "4f7/2 of surface Hf bonded to 6 O, and to F of the species; the mean of 1 at -0.05 and 2 at 0.26 in r²SCAN; its sort is unchecked against measurements", "r²SCAN": 0.15, "HSE06": 0.19, "PBEsol": 0.14}, {"member": "fluorinated monoclinic HfO₂(-111), with 18.3 F per nm²", "note": "4f7/2 of surface Hf bonded to 3 O and 4 F, and to F of the species; its sort is unchecked against measurements", "r²SCAN": 1.09, "HSE06": 1.14, "PBEsol": 1.03}, {"member": "hydroxylated monoclinic HfO₂(-111), with 2.3 terminal OH and 2.3 bridging OH per nm²", "note": "4f7/2 of surface Hf bonded to 6 O, and to F of the species; its own record has a doubt; its sort is unchecked against measurements", "r²SCAN": 0.27, "HSE06": 0.3, "PBEsol": 0.25}, {"member": "hydroxylated monoclinic HfO₂(-111), with 2.3 terminal OH, 2.3 bridging OH and 2.3 H₂O per nm²", "note": "4f7/2 of surface Hf bonded to 6 O, and to F of the species; its sort is unchecked against measurements", "r²SCAN": 0.27, "HSE06": 0.3, "PBEsol": 0.25}], "agreement": {"margin": 0.1, "all methods": {"on_each_member's_sign": {"agree": 4, "disagree": 0}, "on_each_pair's_order": {"agree": 5, "disagree": 0, "too_close_to_tell": 1}}, "HSE06 against r²SCAN": {"on_each_member's_sign": {"agree": 4, "disagree": 0}, "on_each_pair's_order": {"agree": 5, "disagree": 0, "too_close_to_tell": 1}, "mean_difference": 0.0375, "mean_absolute_difference_as_percent_of_the_mean_size": 8.4, "mean_absolute_difference_in_changes_between_members_as_percent_of_their_mean_size": 2.5}, "PBEsol against r²SCAN": {"on_each_member's_sign": {"agree": 4, "disagree": 0}, "on_each_pair's_order": {"agree": 5, "disagree": 0, "too_close_to_tell": 1}, "mean_difference": -0.0275, "mean_absolute_difference_as_percent_of_the_mean_size": 6.2, "mean_absolute_difference_in_changes_between_members_as_percent_of_their_mean_size": 5.3}}}, {"quantity": "Mo 3d5/2 binding energy from the clean face's vacuum level, in eV", "methods_and_checks": ["Plane-wave PAW DFT in VASP 6.6.1, as the difference of total energies with and without a core hole, corrected on a surface for the hole's periodic images. Each functional takes the same structure, which r²SCAN+rVV10 in our DFT code relaxed, mostly from a learned potential's proposal. Each element's binding energies are tied to one measured line, so the functionals' agreement on their size shows little, and it's their changes between members that test them. The runs have a frozen core, and on our test molecules r²SCAN's 2p shifts of Al, Si, P and S were on average 6 to 7% larger than all-electron PySCF's, by up to 0.6 eV, and some metals' were off by as large a share or more. A small shift whose initial- and final-state parts nearly cancel can be off by a larger one. A member with unlike atoms of an element gives the sort that its note names. Unless the quantity names an element, that atom can be of another element from one member to the next, as the one that binds comes first. Outside metals each face has its own zero, its vacuum level, so a change of binding energy between faces includes that of their potentials, and spectra wouldn't show it as it stands. Members can differ in their site and coverage, and their own records have the known errors."], "members": [{"member": "fluorinated monoclinic HfO₂(-111), with 18.3 F per nm²", "note": "3d5/2 of Mo in MoF6, bonded to 6 F; its own record has a doubt; its sort is unchecked against measurements. Its energy was slow to settle, probably as electrons drifted into a level that the hole pulls down, so every functional's value may include some or all of that transfer.", "PBEsol": 241.75}, {"member": "hydroxylated monoclinic HfO₂(-111), with 2.3 terminal OH and 2.3 bridging OH per nm²", "note": "3d5/2 of Mo in MoF6, bonded to 6 F, and to 2 O of the surface; its own record has a doubt; its sort is unchecked against measurements. Its energy was slow to settle, probably as electrons drifted into a level that the hole pulls down, so every functional's value may include some or all of that transfer. Its values, but for PBEsol's, are from a second start, which stops sooner, with less transfer of electrons, and where a transfer is real the first may be the better.", "r²SCAN": 239.68, "HSE06": 240.79, "PBEsol": 239.0}, {"member": "hydroxylated monoclinic HfO₂(-111), with 2.3 terminal OH, 2.3 bridging OH and 2.3 H₂O per nm²", "note": "3d5/2 of Mo in MoF6, bonded to 6 F, and to 2 O of the surface; its own record has a doubt; its sort is unchecked against measurements. Its energy was slow to settle, probably as electrons drifted into a level that the hole pulls down, so every functional's value may include some or all of that transfer. Its values, but for PBEsol's, are from a second start, which stops sooner, with less transfer of electrons, and where a transfer is real the first may be the better.", "r²SCAN": 239.44, "HSE06": 240.57, "PBEsol": 238.75}]}, {"quantity": "shift from free MoF6's Mo bonded to 6 F, in eV", "methods_and_checks": ["Plane-wave PAW DFT in VASP 6.6.1, as the difference of total energies with and without a core hole, corrected on a surface for the hole's periodic images. Each functional takes the same structure, which r²SCAN+rVV10 in our DFT code relaxed, mostly from a learned potential's proposal. Each element's binding energies are tied to one measured line, so the functionals' agreement on their size shows little, and it's their changes between members that test them. The runs have a frozen core, and on our test molecules r²SCAN's 2p shifts of Al, Si, P and S were on average 6 to 7% larger than all-electron PySCF's, by up to 0.6 eV, and some metals' were off by as large a share or more. A small shift whose initial- and final-state parts nearly cancel can be off by a larger one. A member with unlike atoms of an element gives the sort that its note names. Unless the quantity names an element, that atom can be of another element from one member to the next, as the one that binds comes first. Outside metals each face has its own zero, its vacuum level, so a change of binding energy between faces includes that of their potentials, and spectra wouldn't show it as it stands. Members can differ in their site and coverage, and their own records have the known errors."], "members": [{"member": "fluorinated monoclinic HfO₂(-111), with 18.3 F per nm²", "note": "3d5/2 of Mo in MoF6, bonded to 6 F; counted from free MoF6's Mo bonded to 6 F; its own record has a doubt; its sort is unchecked against measurements. Its energy was slow to settle, probably as electrons drifted into a level that the hole pulls down, so every functional's value may include some or all of that transfer.", "PBEsol": -1.17}, {"member": "hydroxylated monoclinic HfO₂(-111), with 2.3 terminal OH and 2.3 bridging OH per nm²", "note": "3d5/2 of Mo in MoF6, bonded to 6 F, and to 2 O of the surface; counted from free MoF6's Mo bonded to 6 F; its own record has a doubt; its sort is unchecked against measurements. Its energy was slow to settle, probably as electrons drifted into a level that the hole pulls down, so every functional's value may include some or all of that transfer. Its values, but for PBEsol's, are from a second start, which stops sooner, with less transfer of electrons, and where a transfer is real the first may be the better.", "r²SCAN": -3.99, "HSE06": -4.03, "PBEsol": -3.91}, {"member": "hydroxylated monoclinic HfO₂(-111), with 2.3 terminal OH, 2.3 bridging OH and 2.3 H₂O per nm²", "note": "3d5/2 of Mo in MoF6, bonded to 6 F, and to 2 O of the surface; counted from free MoF6's Mo bonded to 6 F; its own record has a doubt; its sort is unchecked against measurements. Its energy was slow to settle, probably as electrons drifted into a level that the hole pulls down, so every functional's value may include some or all of that transfer. Its values, but for PBEsol's, are from a second start, which stops sooner, with less transfer of electrons, and where a transfer is real the first may be the better.", "r²SCAN": -4.23, "HSE06": -4.26, "PBEsol": -4.16}]}]}